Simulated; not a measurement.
{"series": "XPS lines: one dangling bond's passivants (at H124, a dangling bond on Si, backed by three Si (a centre of the Pb family)) in a stack of SiO₂ on strained Si₀.₇₅Ge₀.₂₅(110), by the passivant", "what_changes": "the passivant. The atom with the hole differs too, as each member says", "about": "These values are gathered from the members' own records, and the series may have further members that aren't given here. A pair of members is compared in the methods that have both. The methods disagree on it if two put it in opposite orders, each by more than any stated margin, and it's otherwise too close to tell if one is within that margin. Signs are counted likewise. A percentage is null where the mean size is within the margin. Agreement between methods doesn't show that they're right.", "quantities": [{"quantity": "the change that the defect makes in an atom's O 1s binding energy, in eV, with the defect in charge 0", "methods_and_checks": ["XPS binding energies by ΔSCF in VASP 6.6.1, with plane waves to 420 eV and PAW potentials, in the screened hybrid HSE06, the meta-GGA r²SCAN and the GGA PBEsol, each self-consistent. A binding energy is the total energy with one core electron taken from one atom, less the ground state's, with the atoms held. The valence electrons relax about the hole. The hole is spherical and has no spin, and the other core electrons are frozen, so there are no multiplets, spin–orbit splittings, satellites or widths. The structures were relaxed beforehand in our DFT code's HSE06. The runs have the one k-point (¼, ¼, ¼). The electron leaves the cell, and the hole's periodic images are removed by this study's own solution of Komsa and Pasquarello's model, with the layers' calculated optical permittivities. That leaves a lone hole at its nearest interface, with the thick layer on each side going on for ever, and with any layer of under 8.5 Å between them as it is. No layer has free carriers. The defect has the lowest form that a search found near its site, from starts that were built by rule or proposed by learned potentials. It's named as it was built, and its bonds show what it became. Only a few of the added and near atoms have a hole. Most near ones were picked for a bond to an added atom or for the largest change of their potential in our DFT code, so they aren't typical. Each charge has the spin that a search for lower electronic states found in our DFT code, and keeps it with the hole. Of the charges that stayed at the defect, those given are up to three that HSE06 has lowest as the Fermi level crosses the gap of Si₀.₇₅Ge₀.₂₅, with the one at its top, and the neutral one of a bare O vacancy. None under −4 was tried, and those over +4 only for some impurities and added protons. The defect's own images are removed by that model too, with static permittivities, and its cell is lined up with the clean stack at the far atoms. Each binding energy is calculated as a difference from the same line in a gas, and put on an absolute scale by the measured O 1s at 539.9 eV in H₂O (as given in Huang, J. Chem. Theory Comput., 20, 7990, 2024). A shift uses no measured value. The valence edge of Si₀.₇₅Ge₀.₂₅ is its bulk's, at the layer's middle in the clean stack, in each functional's own bands, and a crystal's includes spin–orbit coupling. Its distance from this cell's last filled level is our DFT code's, with r²SCAN's for PBEsol. A measurement from the Fermi level is higher by that level's height over the edge. Against measurements, this study's HSE06 values (r²SCAN's at metals) were off on average by 0.32 eV (28.4%) in 55 shifts of atoms at interfaces or defects (with the right sign in 50 of the 51 of 0.3 eV or more), 0.33 eV (12.1%) in 16 shifts between layers (with the right sign in 16 of the 16 of 0.3 eV or more) and 0.42 eV (42% of a typical shift of 1 eV) in 38 lines counted from another element's or from a metal's Fermi level. Our marks are 25% with nine right signs in ten for each of the first two groups, and 0.5 eV for the third. By those, the first misses. Without GeO₂'s values, whose miss led us to change Ge's PAW file, the first group was 0.29 eV (26.6%) off, and the first misses. 49 more measured values have no calculated one. A measured peak's assignment to a bonding is itself often inferred, and some were measured on another shell, as Ga's and Ge's 3d. Of the shifts in the first two groups, O's 12 were 0.50 eV (32.1%) off. As a test of the frozen core, HSE06's shifts between gas molecules were set against all-electron ΔSCF in PySCF: O 1s was, on average over 15 shifts, 0.02 eV (1%) off. Each value is one atom's, in one small model, and atoms of one bonding differ by a few tenths of an eV in a glass. The core is frozen but for the hole."], "members": [{"member": "a dangling bond on Si, backed by three Si (a centre of the Pb family), with F (built at H124), 0.1 Å into the Si₀.₇₅Ge₀.₂₅ from interface 2: O169, 3.3 Å from the defect's centre, with bonds to two Si", "HSE06": -0.08, "r²SCAN": -0.07, "PBEsol": -0.07}, {"member": "a dangling bond on Si, backed by three Si (a centre of the Pb family), with N in place of the Si (built at H124 and Si8), 1.2 Å into the Si₀.₇₅Ge₀.₂₅ from interface 2: O192, 4.0 Å from the defect's centre, with bonds to two Si", "HSE06": -0.12, "r²SCAN": -0.12, "PBEsol": -0.1}], "agreement": {"margin": 0.1, "all methods": {"on_each_member's_sign": {"agree": 0, "disagree": 0, "too_close_to_tell": 2}, "on_each_pair's_order": {"agree": 0, "disagree": 0, "too_close_to_tell": 1}}, "r²SCAN against HSE06": {"on_each_member's_sign": {"agree": 1, "disagree": 0, "too_close_to_tell": 1}, "on_each_pair's_order": {"agree": 0, "disagree": 0, "too_close_to_tell": 1}, "mean_difference": 0.005, "mean_absolute_difference_as_percent_of_the_mean_size": null, "mean_absolute_difference_in_changes_between_members_as_percent_of_their_mean_size": null}, "PBEsol against HSE06": {"on_each_member's_sign": {"agree": 0, "disagree": 0, "too_close_to_tell": 2}, "on_each_pair's_order": {"agree": 0, "disagree": 0, "too_close_to_tell": 1}, "mean_difference": 0.015, "mean_absolute_difference_as_percent_of_the_mean_size": null, "mean_absolute_difference_in_changes_between_members_as_percent_of_their_mean_size": null}}}, {"quantity": "the change that the defect makes in an atom's Si 2p binding energy, in eV, with the defect in charge 0", "methods_and_checks": ["XPS binding energies by ΔSCF in VASP 6.6.1, with plane waves to 420 eV and PAW potentials, in the screened hybrid HSE06, the meta-GGA r²SCAN and the GGA PBEsol, each self-consistent. A binding energy is the total energy with one core electron taken from one atom, less the ground state's, with the atoms held. The valence electrons relax about the hole. The hole is spherical and has no spin, and the other core electrons are frozen, so there are no multiplets, spin–orbit splittings, satellites or widths. The structures were relaxed beforehand in our DFT code's HSE06. The runs have the one k-point (¼, ¼, ¼). The electron leaves the cell, and the hole's periodic images are removed by this study's own solution of Komsa and Pasquarello's model, with the layers' calculated optical permittivities. That leaves a lone hole at its nearest interface, with the thick layer on each side going on for ever, and with any layer of under 8.5 Å between them as it is. No layer has free carriers. The defect has the lowest form that a search found near its site, from starts that were built by rule or proposed by learned potentials. It's named as it was built, and its bonds show what it became. Only a few of the added and near atoms have a hole. Most near ones were picked for a bond to an added atom or for the largest change of their potential in our DFT code, so they aren't typical. Each charge has the spin that a search for lower electronic states found in our DFT code, and keeps it with the hole. Of the charges that stayed at the defect, those given are up to three that HSE06 has lowest as the Fermi level crosses the gap of Si₀.₇₅Ge₀.₂₅, with the one at its top, and the neutral one of a bare O vacancy. None under −4 was tried, and those over +4 only for some impurities and added protons. The defect's own images are removed by that model too, with static permittivities, and its cell is lined up with the clean stack at the far atoms. Each binding energy is calculated as a difference from the same line in a gas, and put on an absolute scale by the measured Si 2p at 107.3 eV in SiH₄ (as given in Ozaki, arXiv:1607.05544, 2016). A shift uses no measured value. The valence edge of Si₀.₇₅Ge₀.₂₅ is its bulk's, at the layer's middle in the clean stack, in each functional's own bands, and a crystal's includes spin–orbit coupling. Its distance from this cell's last filled level is our DFT code's, with r²SCAN's for PBEsol. A measurement from the Fermi level is higher by that level's height over the edge. Against measurements, this study's HSE06 values (r²SCAN's at metals) were off on average by 0.32 eV (28.4%) in 55 shifts of atoms at interfaces or defects (with the right sign in 50 of the 51 of 0.3 eV or more), 0.33 eV (12.1%) in 16 shifts between layers (with the right sign in 16 of the 16 of 0.3 eV or more) and 0.42 eV (42% of a typical shift of 1 eV) in 38 lines counted from another element's or from a metal's Fermi level. Our marks are 25% with nine right signs in ten for each of the first two groups, and 0.5 eV for the third. By those, the first misses. Without GeO₂'s values, whose miss led us to change Ge's PAW file, the first group was 0.29 eV (26.6%) off, and the first misses. 49 more measured values have no calculated one. A measured peak's assignment to a bonding is itself often inferred, and some were measured on another shell, as Ga's and Ge's 3d. Of the shifts in the first two groups, Si's 36 were 0.20 eV (10.8%) off. As a test of the frozen core, HSE06's shifts between gas molecules were set against all-electron ΔSCF in PySCF: Si 2p was, on average over 5 shifts, 0.26 eV (12%) too large. Each value is one atom's, in one small model, and atoms of one bonding differ by a few tenths of an eV in a glass. The core is frozen but for the hole."], "members": [{"member": "a dangling bond on Si, backed by three Si (a centre of the Pb family), with F (built at H124), 0.1 Å into the Si₀.₇₅Ge₀.₂₅ from interface 2: Si8, bonded to the added F, with bonds to three Si and one F", "HSE06": 1.03, "r²SCAN": 1.01, "PBEsol": 0.92}, {"member": "a dangling bond on Si, backed by three Si (a centre of the Pb family), with N in place of the Si (built at H124 and Si8), 1.2 Å into the Si₀.₇₅Ge₀.₂₅ from interface 2: Si4, bonded to the added N, with bonds to two Si, one N and one O", "HSE06": 1.02, "r²SCAN": 1.03, "PBEsol": 0.93}], "agreement": {"margin": 0.1, "all methods": {"on_each_member's_sign": {"agree": 2, "disagree": 0}, "on_each_pair's_order": {"agree": 0, "disagree": 0, "too_close_to_tell": 1}}, "r²SCAN against HSE06": {"on_each_member's_sign": {"agree": 2, "disagree": 0}, "on_each_pair's_order": {"agree": 0, "disagree": 0, "too_close_to_tell": 1}, "mean_difference": -0.005, "mean_absolute_difference_as_percent_of_the_mean_size": 1.5, "mean_absolute_difference_in_changes_between_members_as_percent_of_their_mean_size": null}, "PBEsol against HSE06": {"on_each_member's_sign": {"agree": 2, "disagree": 0}, "on_each_pair's_order": {"agree": 0, "disagree": 0, "too_close_to_tell": 1}, "mean_difference": -0.1, "mean_absolute_difference_as_percent_of_the_mean_size": 9.8, "mean_absolute_difference_in_changes_between_members_as_percent_of_their_mean_size": null}}}]}